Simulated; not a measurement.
{"formula": "Ba7PtAu4", "space_group": "Cm", "property": "orbital make-up of the electronic states", "method": {"name": "r²SCAN, with Löwdin's projections of the states", "program": "our DFT code", "known_error": "In our tests on 61 crystals, our DFT code and VASP agreed within 0.05 eV on a centre and 1 point on a share nine times in ten, but another choice of orbitals often changes a share by 10 to 60% of itself, and typically moves a centre by 0.1 eV, or by 0.3 for an early metal's d and 0.7 for a metal's p."}, "notes": ["Our DFT code projects the states on free atoms' orbitals, made orthogonal by Löwdin's method, and our own script averages over energy, so counts and shares are approximate.", "A shell's centre is the mean energy of the middle 80% of its filled states, over all its element's atoms, and its marks are the means around their 10% and 90% points. Its count includes its share of the bonds, so a formally empty shell has one too.", "Energies are from the Fermi level, and states are counted down to −12 eV, or −17 for Ba 5p. A shell may have gaps between its marks, so its centre is a mean and needn't be a level. Weight in a distant band can pull a mark far out, and the centre too.", "Densities of states are of both spins, and are converged to about 5%, except beside narrow peaks and in dips. Those at the Fermi level are averaged over about 0.1 eV, so beside a steep edge they take in its tail.", "The rest of the states lies in shells that aren't named, such as most elements' outer s, or in no orbital, as between the atoms. Most metals' empty p shells aren't projected on, so their neighbours' counts and shares take in part of that weight.", "The empty d shell of Ba is projected on for the shares, and not for the counts.", "The d shell of Ba is wide enough to take in part of the neighbours' states, so its weight at the Fermi level can be too high.", "These states are calculated without spin–orbit coupling, which would split Au 5d, Ba 5p and Pt 5d."], "structure": {"cell": {"a": 15.363, "b": 4.586, "c": 13.974, "beta": 105.17}, "sites": [["Ba", "2a", 0, 0, 0], ["Ba", "2a", 0.0735, 0, 0.5588], ["Ba", "2a", 0.2891, 0, 0.4122], ["Ba", "2a", 0.3815, 0, 0.7279], ["Ba", "2a", 0.5386, 0, 0.2708], ["Ba", "2a", 0.6914, 0, 0.8261], ["Ba", "2a", 0.7635, 0, 0.1359], ["Pt", "2a", 0.1489, 0, 0.203], ["Au", "2a", 0.0366, 0, 0.7784], ["Au", "2a", 0.3361, 0, 0.9652], ["Au", "2a", 0.7349, 0, 0.5884], ["Au", "2a", 0.9166, 0, 0.3493]], "relaxed_in": "r²SCAN", "starting_structure": "a calculated one from the Alexandria database"}, "values": {"filled_shells": {"Ba 5p": {"electrons_per_atom": 6.0, "centre_eV": -14.32, "lower_mark_eV": -14.6, "upper_mark_eV": -14.1}, "Pt 5d": {"electrons_per_atom": 9.5, "centre_eV": -2.89, "lower_mark_eV": -3.1, "upper_mark_eV": -2.7}, "Au 5d": {"electrons_per_atom": 9.9, "centre_eV": -4.67, "lower_mark_eV": -4.9, "upper_mark_eV": -4.4}}, "states_at_the_fermi_level_per_eV_per_atom": 0.64, "mean_states_per_eV_per_atom_in_ranges_from_the_fermi_level": {"−1.5 to 0 eV": 0.44, "−0.3 to 0 eV": 0.62, "0 to 0.3 eV": 0.66, "0 to 1.5 eV": 1.2}, "shares_at_the_fermi_level_percent": {"Ba 5d": 62, "Au 5d": 1, "Pt 5d": 1, "the rest": 37}, "states_at_the_fermi_level_per_eV_per_atom_of_its_element": {"Ba 5d": 0.67, "Pt 5d": 0.042, "Au 5d": 0.022}}, "ground_state": {"method": "r²SCAN", "program": "our DFT code", "energy_above_hull_meV_per_atom": 21, "magnetic_order": "none"}, "notes_on_the_results": {"notes": ["Within 1.5 eV of the Fermi level the density of states, per eV and atom and averaged over about 0.1 eV, is highest (1.65) at +1.40 eV. Unaveraged, it is under 0.002, as in a gap or a very light band, from about −2.62 to −1.42 eV."]}, "run_times": {"this_property": ["Our DFT code, r²SCAN single point with density of states, 2 runs (12 atoms, 192 k-points, 1,125-point k-mesh for the density of states): 3.8 to 3.9 min each on 16 vCPUs (AMD EPYC).", "Of these, the runs added for the analysis of the shells (methods run: r²SCAN) used 63 vCPU-minutes.", "Of these, the runs added for the analysis of the Fermi level (methods run: r²SCAN) used 61 vCPU-minutes.", "A calculation may also rest on runs that weren't added for it."]}}